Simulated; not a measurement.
{"formula": "La3CI5", "space_group": "P-1", "property": "band gap", "method": {"name": "HSE06, without phonons or spin–orbit coupling, but for the values that name the coupling", "program": "dft", "known_error": "In our tests on 27 semiconductors to which it gave under 1 eV, HSE06 missed the measured gap by 0.2 eV on average."}, "notes": ["The change that spin–orbit coupling makes to the gap is from HSE06 made self-consistent with it.", "Coordinates of k are in the reciprocal axes of the conventional cell."], "values": {"band_gap_eV": 0.55, "gap_type": "indirect", "valence_top_at": "zone-boundary point k = (0.5, −0.5, 0)", "conduction_bottom_at": "zone-boundary point k = (0.5, 0, −0.5)", "least_direct_gap_eV": 0.66, "least_direct_gap_at": "zone-boundary point k = (0.5, −0.5, 0)", "band_gap_with_spin_orbit_eV": 0.54, "least_direct_gap_with_spin_orbit_eV": 0.66}, "structure": {"cell": {"a": 7.971, "b": 9.7, "c": 9.773, "alpha": 107.71, "beta": 97.35, "gamma": 105.31}, "sites": [["La", "2i", 0.0271, 0.2252, 0.4204], ["La", "2i", 0.1072, 0.5389, 0.2705], ["La", "2i", 0.3842, 0.641, 0.6865], ["C", "2i", 0.0882, 0.5312, 0.5419], ["I", "2i", 0.0921, 0.8743, 0.3134], ["I", "2i", 0.1783, 0.2213, 0.1307], ["I", "2i", 0.2665, 0.5874, 0.9712], ["I", "2i", 0.3604, 0.9731, 0.782], ["I", "2i", 0.4531, 0.3042, 0.5943]], "relaxed_in": "r²SCAN+rVV10", "starting_structure": "a calculated one from the Materials Project"}, "ground_state": {"method": "r²SCAN+rVV10", "program": "dft", "energy_above_hull_meV_per_atom": 2, "band_gap_eV": 0.23, "band_gap_with_spin_orbit_eV": 0.23, "magnetic_order": "none"}, "notes_on_the_results": {"notes": ["The coupling changes the ground state's gap by at most a third, and on average narrows its direct gaps by under a third of the least one, so the bands are taken not to be inverted by it."]}, "run_times": {"this_property": ["HSE06 single point with band energies, 6 runs (18 atoms): from 36 s (8 k-points, bands at 7 k-points) to 58 s (18 k-points, bands at 7 k-points) on 32 vCPUs (AMD EPYC), summing to 4.7 min.", "HSE06+SOC single point with band energies, 2 runs (18 atoms, 18 k-points): 4.5 min (bands at 2 k-points) and 8.5 min (bands at 7 k-points) on 32 vCPUs (AMD EPYC).", "Together these used 9.4 vCPU-hours."]}}